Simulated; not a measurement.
{"formula": "Li7CmO6", "space_group": "P1", "property": "magnetic ground state among collinear orders", "method": {"name": "r²SCAN", "program": "dft", "known_error": "On compounds of Ce, Yb and the actinides in our tests, it told rightly whether a magnet has a net moment or is an antiferromagnet in 29 of 41, and gave moments to 30 of 43 that have no magnetic order."}, "notes": ["The moments are spins alone, and a site's is that within a sphere whose radius is about 0.4 of its atom's shortest bond.", "A label such as O4 counts that element's sites, in the structure's order.", "The values with spin–orbit coupling rest on a further run, with no atom moved and the spins started along c. All the others leave it out.", "Nearly all the compounds of Cm from which the hull is built are copies of like elements' compounds, so a missing competing phase is likelier than usual.", "A partly filled 5f shell has several states in r²SCAN, and a calculation can end in one that is up to 0.1 eV per atom above the lowest, with another gap and another ranking of the magnetic orders. An order of the 5f electrons can distort a crystal far more here than it really does: in our tests it strained a cubic one by 3.5%.", "The moments on curium are the spins alone, without the orbital moment, which opposes the spin and is usually as large or larger. The real moments on curium, and their order, may be quite different, or they may vanish.", "r²SCAN puts the filled 5f levels of curium too high and the empty ones too low, so the real gap may be much wider than r²SCAN's, as it was by 1.5 to 2 eV in our tests of three dioxides."], "caution": "Some of these results are doubtful; see the notes after them.", "values": {"magnetic_order": "ferromagnetic", "kind_of_order_is_decided_in_this_method": true, "net_moment_μB_per_formula_unit": 5.0, "magnetisation_T": 0.41, "site_moments_μB": {"Cm": 4.97, "O4": -0.13, "O2": -0.14, "O3": -0.13, "O5": -0.14}, "with_spin_orbit": {"sizes_of_spin_moments_μB": {"Cm": 4.74}, "net_spin_moment_μB_per_formula_unit": 4.89}, "without_it_on_the_same_k_points": {"sizes_of_spin_moments_μB": {"Cm": 4.97}, "net_spin_moment_μB_per_formula_unit": 5.0}, "list_of_orders": [{"order": "parallel spins", "energy_meV_per_magnetic_atom": 0}, {"order": "spins opposed in 1/3 of the Cm–Cm pairs at 5.57 Å and 1/6 at 6.15 Å", "energy_meV_per_magnetic_atom": 3.4}, {"order": "spins opposed in 2/3 of the Cm–Cm pairs at 5.57 Å and 1/3 at 6.15 Å", "energy_meV_per_magnetic_atom": 6.8}, {"order": "spins opposed in 2/3 of the Cm–Cm pairs at 5.57 Å and 2/3 at 6.15 Å", "energy_meV_per_magnetic_atom": 11.4}]}, "structure": {"cell": {"a": 5.559, "b": 5.583, "c": 6.041, "alpha": 62.86, "beta": 89.42, "gamma": 61.21}, "sites": [["Li", "1a", 0, 0, 0], ["Li", "1a", 0.0106, 0.4649, 0.716], ["Li", "1a", 0.138, 0.4107, 0.3002], ["Li", "1a", 0.2423, 0.8532, 0.7174], ["Li", "1a", 0.4299, 0.2905, 0.001], ["Li", "1a", 0.643, 0.084, 0.7061], ["Li", "1a", 0.7378, 0.5518, 0.9972], ["Cm", "1a", 0.5094, 0.7035, 0.3614], ["O", "1a", 0.1286, 0.216, 0.0965], ["O", "1a", 0.3126, 0.5152, 0.6233], ["O", "1a", 0.3837, 0.5926, 0.1061], ["O", "1a", 0.594, 0.8238, 0.6209], ["O", "1a", 0.7412, 0.8462, 0.1004], ["O", "1a", 0.9082, 0.2343, 0.6209]], "relaxed_in": "r²SCAN", "starting_structure": "a guess, made by putting other elements into another crystal's structure, with its cell estimated from like compounds, by learned potentials and a fit to DFT's volumes"}, "ground_state": {"method": "r²SCAN", "program": "dft", "energy_above_hull_meV_per_atom": 51}, "notes_on_the_results": {"notes": ["By their coarse meshes of k-points, the list's energies can be several meV off.", "The crystal's relaxation began in space group R3 with 14 atoms in the primitive cell, and didn't keep that symmetry.", "This is the lowest state found from five collinear starts. The list's distances and energies, per Cm, are from rougher runs with fewer k-points, on the structure to which parallel spins first relaxed. With the two compared states relaxed and with the full k-points, the best other state (spins opposed in 2/3 of the pairs at 5.57 Å and 1/3 at 6.15 Å) lies 3.0 meV per Cm higher. The list leaves out further states, from +15.3 up.", "Parallel spins gain 19.0 meV per Cm by a distortion that changes the crystal's symmetry, to which an opposed order led, and the comparison allows for that. Much of that gain may come from another filling of the f orbitals, and not from the atoms' moves."]}}